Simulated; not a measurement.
{"material": "Sc(0001) on Si₂N₂O(110) (sinoite structure)", "family": "metal films on ceramics with which they would react", "design": {"metal": "Sc(0001)", "substrate": "Si2N2O(110)"}, "interface": "Sc(0001) on Si₂N₂O(110) (sinoite structure)", "metal_structure": "hcp", "model": "A clean film on a clean face, at 0 K. It is strained to a common cell with at least six of its atoms to a layer, and never to a smaller one or a multiple of that, even where the two lattices match, so it usually meets the face at many different sites. The work of adhesion is the work to part them, or twice the metal's surface energy if that is less. The contact angle follows from it by the Young–Dupré equation.", "method": "r²SCAN+rVV10 with PAW at 450 eV, in the DFT code. The learned potential PET-MAD searched for the face's reconstruction and the film's placing, and DFT relaxed the lowest that it found, with the ceramic's lower half held and the film's outer layers rigid. There is no dipole correction. The metal's surface energy is for the film's own strain, by r²SCAN+rVV10, with its own PAW datasets and a smooth cutoff centred on 330 eV. The crystal was strained in the plane as the film is, and its planes' spacing was relaxed. A slab of eight such planes, with one cell in the plane and so no room to reconstruct, was relaxed along its normal, and counted from that crystal. Left free, its planes had moved sideways by under 0.5 Å. With no strain that method gives 1.50 J/m², against 1.50 at 450 eV in the DFT code. Each material's crystal, the ceramic's surface energy and an insulator's band edges were calculated once beforehand, and aren't among this design's timed runs. The crystals and edges are from the DFT code, and a surface energy whose method isn't given above is from the DFT code.", "check_against_measurements": {"summary": "This method failed its check. On 45 pairs that would react, changes in the work of adhesion were 1.3 J/m² from those of liquid drops, mostly read at second hand, where 0.45 was allowed and predicting none gives 0.94. Under half of the large changes had the right sign. The drops' works were divided by 0.78, for temperature. A real drop lies on the products of its reaction, while this film lies on the unreacted crystal. The angle was not scored, and the height and any barrier are unchecked.", "properties": {}}, "caution": "Some of these results are doubtful; see the notes after them.", "work_of_adhesion_J_per_m2": 2.85, "work_to_part_J_per_m2": 2.86, "work_to_part_before_sides_relax_J_per_m2": 4.09, "work_to_part_by_PET_MAD_J_per_m2": 2.5, "given_back_as_sides_relax_J_per_m2": {"film": 0.23, "ceramic": 1.0}, "contact_angle_degrees": 0, "metal_surface_energy_J_per_m2": 1.43, "ceramic_surface_energy_mean_of_both_faces_J_per_m2": 2.17, "first_layer_above_highest_ceramic_atom_angstrom": 1.73, "first_layer_to_nearest_ceramic_atom": {"Sc–N": {"least_angstrom": 2.03, "mean_angstrom": 2.59, "film_atoms": 10, "film_atoms_near_the_least": 4, "near_means_within_angstrom": 0.35}, "Sc–Si": {"least_angstrom": 2.53, "mean_angstrom": 2.79, "film_atoms": 10, "film_atoms_near_the_least": 6, "near_means_within_angstrom": 0.35}, "Sc–O": {"least_angstrom": 2.27, "mean_angstrom": 3.19, "film_atoms": 10, "film_atoms_near_the_least": 1, "near_means_within_angstrom": 0.35}}, "in_the_top_angstrom_of_a_cell_of_the_bare_face": "1 N, 1 Si and 1 O", "area_angstrom2": 101.0, "film_principal_strains": [0.0797, -0.0192], "angle_as_laid_between_film_shortest_in_plane_bond_and_face_shortest_repeat_degrees": 8.7, "k_mesh": [4, 2, 1], "electron_barrier_with_HSE06_edges_eV": 2.91, "ceramic_HSE06_gap_on_its_mesh_eV": 6.68, "barrier_range_over_the_middle_atoms_eV": 0.37, "barrier_definition": "The bulk's HSE06 conduction edge, lined up on the electrostatic potential at the slab's middle atoms, less the slab's r²SCAN+rVV10 Fermi level. The range is the span of those atoms' line-ups. That span is between single sites of a thin, relaxed slab, and isn't the mean's error. In 173 test designs the innermost atoms alone moved the mean by at most about 0.25 eV.", "bulk_HSE06_and_r2SCAN_edges_seconds_on_16_CPUs": 11, "crystals": ["Si₂N₂O is indexed in Cmc21, with a = 8.867 Å, b = 5.481 Å, c = 4.845 Å, as DFT relaxed it. It started from the Crystallography Open Database's entry 2000185, which PET-MAD relaxed first."], "structure_relaxed_by_PET_MAD": {"cell_angstrom": [[4.845, 5.212, 0.0], [-9.69, 10.424, 0.0], [0.0, 0.0, 28.38]], "elements": ["N", "N", "N", "N", "Si", "Si", "Si", "Si", "O", "O", "O", "O", "N", "N", "N", "N", "Si", "Si", "Si", "Si", "Si", "Si", "Si", "Si", "N", "N", "N", "N", "O", "O", "O", "O", "Si", "Si", "Si", "Si", "N", "N", "N", "N", "N", "N", "N", "N", "Si", "Si", "Si", "Si", "O", "O", "O", "O", "N", "N", "N", "N", "Si", "Si", "Si", "Si", "Si", "Si", "Si", "Si", "N", "N", "N", "N", "O", "O", "O", "O", "Si", "Si", "Si", "Si", "N", "N", "N", "N", "Sc", "Sc", "Sc", "Sc", "Sc", "Sc", "Sc", "Sc", "Sc", "Sc", "Sc", "Sc", "Sc", "Sc", "Sc", "Sc", "Sc", "Sc", "Sc", "Sc", "Sc", "Sc", "Sc", "Sc", "Sc", "Sc", "Sc", "Sc", "Sc", "Sc", "Sc", "Sc", "Sc", "Sc", "Sc", "Sc", "Sc", "Sc", "Sc", "Sc"], "positions_angstrom": [[-4.111, 8.707, 5.5], [-4.111, 13.919, 5.5], [0.734, 3.495, 5.5], [0.734, 8.707, 5.5], [-2.609, 9.068, 5.913], [-7.454, 9.068, 5.913], [2.236, 3.856, 5.913], [-2.609, 3.856, 5.913], [-2.027, 5.338, 6.029], [-2.027, 10.55, 6.029], [-6.872, 10.55, 6.029], [2.818, 5.338, 6.029], [-1.66, 7.904, 6.653], [-6.505, 7.904, 6.653], [-6.505, 13.117, 6.653], [-1.66, 2.692, 6.653], [0.035, 8.137, 6.9], [-4.81, 8.137, 6.9], [-4.81, 13.349, 6.9], [0.035, 2.925, 6.9], [-2.415, 6.454, 7.186], [-2.415, 11.666, 7.186], [-7.26, 11.666, 7.186], [2.43, 6.454, 7.186], [-4.095, 6.64, 7.472], [-4.095, 11.852, 7.472], [0.75, 1.427, 7.472], [0.75, 6.64, 7.472], [-4.623, 9.217, 8.137], [-4.623, 14.43, 8.137], [0.222, 4.005, 8.137], [0.222, 9.217, 8.137], [-0.002, 5.551, 8.589], [-4.847, 5.551, 8.589], [-4.847, 10.763, 8.589], [-0.002, 0.339, 8.589], [-1.678, 5.931, 8.65], [-1.678, 11.143, 8.65], [-6.523, 11.143, 8.65], [3.167, 5.931, 8.65], [-4.115, 5.742, 10.149], [-4.102, 10.959, 10.121], [-8.942, 10.949, 10.164], [0.758, 5.784, 10.141], [-2.433, 6.091, 10.172], [-2.429, 11.331, 10.19], [-7.259, 11.297, 10.198], [2.447, 6.104, 10.213], [-2.176, 7.633, 10.581], [-7.07, 7.614, 10.81], [-6.961, 12.807, 10.724], [-2.091, 2.365, 10.838], [-1.703, 10.205, 11.285], [-6.517, 10.215, 11.342], [3.196, 4.99, 11.335], [-1.678, 5.016, 11.3], [0.008, 5.239, 11.574], [-0.022, 10.363, 11.563], [-4.83, 10.38, 11.549], [-4.836, 15.715, 11.652], [-2.439, 8.71, 11.754], [-7.224, 8.755, 11.963], [2.474, 3.506, 11.863], [-2.393, 3.554, 11.916], [-4.138, 8.89, 12.031], [-4.048, 14.311, 12.354], [0.794, 3.804, 12.113], [0.74, 8.925, 12.102], [-4.64, 6.219, 12.843], [-4.444, 11.517, 12.702], [0.245, 1.214, 12.832], [0.212, 6.264, 12.872], [-0.056, 7.894, 13.291], [-4.82, 7.849, 13.25], [-4.85, 13.032, 13.242], [0.043, 2.812, 13.316], [-1.727, 8.181, 13.19], [-6.529, 8.249, 13.473], [-6.52, 13.421, 13.377], [-1.647, 3.262, 13.461], [1.952, 16.957, 14.929], [-0.653, 14.064, 15.511], [-3.588, 14.678, 14.89], [-1.415, 17.313, 15.358], [-4.658, 17.535, 15.808], [-7.763, 18.148, 15.176], [-2.655, 19.918, 14.99], [-5.798, 20.665, 14.943], [-9.249, 21.337, 15.075], [-7.133, 23.949, 15.143], [-1.125, 12.11, 17.713], [1.322, 14.89, 17.734], [-2.254, 15.353, 17.714], [0.458, 17.972, 17.716], [-2.948, 18.504, 17.876], [-6.428, 18.991, 17.814], [-5.674, 15.672, 17.726], [-4.044, 21.494, 17.65], [-7.446, 22.022, 17.6], [-9.838, 19.425, 17.668], [1.873, 16.664, 20.288], [-0.549, 14.058, 20.288], [-3.941, 14.58, 20.288], [-1.518, 17.186, 20.288], [-4.91, 17.707, 20.288], [-8.301, 18.228, 20.288], [-2.487, 20.313, 20.288], [-5.879, 20.834, 20.288], [-9.27, 21.355, 20.288], [-6.848, 23.961, 20.288], [-1.034, 12.147, 22.88], [1.389, 14.753, 22.88], [-2.003, 15.274, 22.88], [0.42, 17.88, 22.88], [-2.972, 18.402, 22.88], [-6.363, 18.923, 22.88], [-5.394, 15.796, 22.88], [-3.941, 21.529, 22.88], [-7.332, 22.05, 22.88], [-9.755, 19.444, 22.88]]}, "structure_relaxed_by_DFT": {"cell_angstrom": [[4.845, 5.212, 0.0], [-9.69, 10.424, 0.0], [0.0, 0.0, 28.38]], "elements": ["N", "N", "N", "N", "Si", "Si", "Si", "Si", "O", "O", "O", "O", "N", "N", "N", "N", "Si", "Si", "Si", "Si", "Si", "Si", "Si", "Si", "N", "N", "N", "N", "O", "O", "O", "O", "Si", "Si", "Si", "Si", "N", "N", "N", "N", "N", "N", "N", "N", "Si", "Si", "Si", "Si", "O", "O", "O", "O", "N", "N", "N", "N", "Si", "Si", "Si", "Si", "Si", "Si", "Si", "Si", "N", "N", "N", "N", "O", "O", "O", "O", "Si", "Si", "Si", "Si", "N", "N", "N", "N", "Sc", "Sc", "Sc", "Sc", "Sc", "Sc", "Sc", "Sc", "Sc", "Sc", "Sc", "Sc", "Sc", "Sc", "Sc", "Sc", "Sc", "Sc", "Sc", "Sc", "Sc", "Sc", "Sc", "Sc", "Sc", "Sc", "Sc", "Sc", "Sc", "Sc", "Sc", "Sc", "Sc", "Sc", "Sc", "Sc", "Sc", "Sc", "Sc", "Sc"], "positions_angstrom": [[-4.111, 8.707, 5.5], [-4.111, 13.919, 5.5], [0.734, 3.495, 5.5], [0.734, 8.707, 5.5], [-2.609, 9.068, 5.913], [-7.454, 9.068, 5.913], [2.236, 3.856, 5.913], [-2.609, 3.856, 5.913], [-2.027, 5.338, 6.029], [-2.027, 10.55, 6.029], [-6.872, 10.55, 6.029], [2.818, 5.338, 6.029], [-1.66, 7.904, 6.653], [-6.505, 7.904, 6.653], [-6.505, 13.117, 6.653], [-1.66, 2.692, 6.653], [0.035, 8.137, 6.9], [-4.81, 8.137, 6.9], [-4.81, 13.349, 6.9], [0.035, 2.925, 6.9], [-2.415, 6.454, 7.186], [-2.415, 11.666, 7.186], [-7.26, 11.666, 7.186], [2.43, 6.454, 7.186], [-4.095, 6.64, 7.472], [-4.095, 11.852, 7.472], [0.75, 1.427, 7.472], [0.75, 6.64, 7.472], [-4.623, 9.217, 8.137], [-4.623, 14.43, 8.137], [0.222, 4.005, 8.137], [0.222, 9.217, 8.137], [-0.002, 5.551, 8.589], [-4.847, 5.551, 8.589], [-4.847, 10.763, 8.589], [-0.002, 0.339, 8.589], [-1.678, 5.931, 8.65], [-1.678, 11.143, 8.65], [-6.523, 11.143, 8.65], [3.167, 5.931, 8.65], [-4.115, 5.759, 10.134], [-4.106, 10.971, 10.113], [-8.945, 10.944, 10.147], [0.751, 5.78, 10.135], [-2.43, 6.103, 10.184], [-2.434, 11.354, 10.197], [-7.267, 11.312, 10.203], [2.439, 6.106, 10.222], [-2.152, 7.639, 10.59], [-7.06, 7.643, 10.781], [-6.983, 12.834, 10.679], [-2.086, 2.374, 10.806], [-1.707, 10.22, 11.265], [-6.518, 10.235, 11.336], [3.187, 4.986, 11.323], [-1.681, 5.012, 11.285], [0.003, 5.243, 11.59], [-0.023, 10.365, 11.552], [-4.827, 10.385, 11.553], [-4.845, 15.712, 11.644], [-2.44, 8.727, 11.76], [-7.228, 8.774, 11.954], [2.458, 3.503, 11.86], [-2.41, 3.554, 11.899], [-4.147, 8.881, 11.988], [-4.059, 14.304, 12.302], [0.78, 3.801, 12.105], [0.726, 8.925, 12.054], [-4.631, 6.229, 12.813], [-4.431, 11.517, 12.7], [0.249, 1.232, 12.775], [0.194, 6.301, 12.839], [-0.051, 7.931, 13.31], [-4.804, 7.866, 13.263], [-4.834, 13.047, 13.255], [0.023, 2.806, 13.328], [-1.721, 8.255, 13.2], [-6.527, 8.276, 13.446], [-6.522, 13.378, 13.336], [-1.672, 3.24, 13.427], [2.011, 16.916, 14.869], [-0.631, 14.029, 15.504], [-3.584, 14.704, 14.908], [-1.413, 17.247, 15.306], [-4.682, 17.603, 15.844], [-7.779, 18.072, 15.147], [-2.643, 19.856, 15.017], [-5.845, 20.61, 15.019], [-9.219, 21.311, 15.001], [-7.14, 23.883, 15.145], [-1.148, 12.042, 17.641], [1.315, 14.882, 17.695], [-2.292, 15.331, 17.654], [0.472, 17.962, 17.658], [-2.913, 18.491, 17.873], [-6.485, 18.985, 17.79], [-5.663, 15.632, 17.652], [-4.07, 21.43, 17.595], [-7.517, 22.013, 17.587], [-9.83, 19.368, 17.644], [1.918, 16.648, 20.228], [-0.505, 14.042, 20.228], [-3.896, 14.563, 20.228], [-1.474, 17.169, 20.228], [-4.865, 17.69, 20.228], [-8.257, 18.211, 20.228], [-2.443, 20.296, 20.228], [-5.834, 20.817, 20.228], [-9.226, 21.339, 20.228], [-6.803, 23.945, 20.228], [-0.989, 12.131, 22.821], [1.433, 14.737, 22.821], [-1.958, 15.258, 22.821], [0.464, 17.864, 22.821], [-2.927, 18.385, 22.821], [-6.319, 18.906, 22.821], [-5.35, 15.779, 22.821], [-3.896, 21.512, 22.821], [-7.288, 22.034, 22.821], [-9.71, 19.428, 22.821]]}, "work_of_adhesion_is_capped": "The calculated work to part is larger than the metal's own work of cohesion, so the work of adhesion is the latter. The work to part is the interface's, and a margin of under about 0.1 J/m² doesn't settle which would break first.", "notes_on_the_results": {"warnings": ["To fit the cell, the film's area is enlarged by over 5%, and it's strained by over 7% in one direction, far more than a thick film would hold. The metal's surface energy is that strained film's. The comparison with measurements used unstrained ones, so it doesn't test this one.", "The work to part, the contact angle and any cap on the work of adhesion are the strained film's too. A thick film or a drop would shed the strain, and its values would need a less strained cell.", "By PET-MAD's energies of known phases, these two would react, by 1.00 eV an atom. This is their contact before any new phase has grown."]}, "run_times": ["search of a film's placings with PET-MAD (120 atoms): 120 s on 16 vCPUs (AMD EPYC).", "r²SCAN+rVV10 relaxation of a slab, 5 runs (40 to 120 atoms): 31 to 612 s each on 16 vCPUs (AMD EPYC, Intel Xeon).", "r²SCAN+rVV10 levels of a slab (120 atoms): 57 s on 16 vCPUs (AMD EPYC).", "r²SCAN+rVV10 relaxation of a metal's crystal and slab, 4 runs (8 atoms): 21 to 148 s each on 16 vCPUs (AMD EPYC, Intel Xeon)."]}